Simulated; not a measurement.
{"formula": "DyTc2", "space_group": "P6_3/mmc", "property": "relaxed structure and formation energy", "method": {"name": "r²SCAN", "program": "our DFT code", "known_error": "On compounds of trivalent lanthanides with 4f in the core in our tests, it missed measured volumes by 1.5% and five formation enthalpies by 0.1 eV per atom on average. Its competing phases and elements may have used any of our builds. Put on one zero, their energies agreed within 0.13 meV per atom in nine of ten, but about one magnetic run in fifty ended in another state."}, "notes": ["A learned potential took the relaxation's first steps, and DFT finished it. No distortion of lower symmetry was looked for, except any that an order of spins or orbitals brings, so the crystal may be unstable against one.", "The hull is built from a list of measured and predicted phases of these elements, in the same method. Most of those were relaxed by a learned potential and then loosely by DFT, which in a few left the potential's cell as it was.", "The density takes Tc's mass number as 98.", "The states at the Fermi level are averaged over about 0.1 eV.", "A label such as Tc1 counts that element's sites, in the structure's order.", "The formation energy is relative to hcp Dy (taken without spin, though weak 5d moments would lower that metal by about 20 meV per atom in r²SCAN with 4f frozen) and hcp Tc.", "Our list of phases has no other structure of this formula, so none was compared.", "Dy is calculated as trivalent, with its 4f electrons held in the core, so their moment and levels are left out. Its PAW file is pslibrary's, regenerated with an added f projector that was set by agreement with VASP.", "Holding 4f in the core leaves false steps in formation energy from one lanthanide to the next. The energy above the hull mostly cancels these steps. A frozen 4f shell overstates the lanthanides' contraction.", "Technetium has no stable isotope, so this crystal is radioactive."], "caution": "Some of these results are doubtful; see the notes after them.", "structure": {"cell": {"a": 5.349, "c": 8.81}, "sites": [["Dy", "4f", "1/3", "2/3", 0.0625], ["Tc", "2a", 0, 0, 0], ["Tc", "6h", 0.8288, 0.6576, 0.25]], "relaxed_in": "r²SCAN", "before_relaxation": {"source": "a calculated one from the Materials Project", "space_group": "P6_3/mmc", "cell": {"a": 5.342, "c": 8.845}, "sites": [["Dy", "4f", "1/3", "2/3", 0.0627], ["Tc", "2a", 0, 0, 0], ["Tc", "6h", 0.8286, 0.6572, 0.25]]}}, "values": {"formation_energy_eV_per_atom": -0.207, "energy_above_hull_meV_per_atom": 0, "band_gap_eV": 0.0, "states_at_fermi_level_per_eV_per_atom": 1.12, "unenhanced_sommerfeld_coefficient_mJ_per_K2_per_mol_of_atoms": 2.64, "density_g_per_cm3": 10.9, "volume_Å3_per_atom": 18.19, "magnetic_order_without_4f_moments": "none", "dimensions_of_bonding": 3, "is_polar": false, "nearest_neighbours_Å": {"Tc–Tc": 2.6, "Dy–Tc": 3.14}, "neighbours": {"Dy": "12 Tc at 3.14 Å and 4 Dy (3 at 3.28 and 1 at 3.30 Å)", "Tc1": "6 Tc at 2.71 Å and 6 Dy at 3.14 Å [icosahedron]", "Tc2": "6 Tc (2 at 2.60, 2 at 2.71 and 2 at 2.75 Å) and 6 Dy at 3.14 Å [icosahedron]"}, "lowest_mixture_of_other_formulas": [{"formula": "Dy6Tc23", "space_group": "Fm-3m", "share_of_atoms": 0.767, "formation_energy_eV_per_atom": -0.057, "structure_is_by_analogy": true}, {"formula": "Dy3Tc", "space_group": "Pnma", "share_of_atoms": 0.233, "formation_energy_eV_per_atom": -0.118, "structure_is_by_analogy": true}], "energy_above_that_mixture_meV_per_atom": -136}, "notes_on_the_results": {"notes": ["In a separate calculation of its elastic constants at 0 K, a strain lowered the structure's energy, so it came out mechanically unstable. These values are for it undistorted.", "The relaxed crystal is itself among the listed phases, one from the Materials Project, and the Materials Project or the COD lists a sample in its space group.", "No lower state came from starting with parallel or opposed spins."]}, "run_times": {"relaxation_and_ground_state": ["The learned potential PET-OMat, first guess at the structure, which DFT may not use (12 atoms): 8 s on 4 vCPUs (AMD EPYC).", "Our DFT code, r²SCAN single point, 13 runs (12 atoms): from 8 s (196 k-points, light settings) to 36 s (196 k-points, spin-polarised, light settings) on 4 vCPUs (AMD EPYC), summing to 4.8 min.", "Our DFT code, r²SCAN single point, 4 runs (spin-polarised, light settings): from 22 s (12 atoms, 196 k-points) to 41 s (24 atoms, 96 k-points) on 16 vCPUs (AMD EPYC), summing to 2.0 min.", "Our DFT code, r²SCAN relaxation, 2 runs (12 atoms): 9 s (245 k-points, 5 steps) and 16 s (486 k-points, 6 steps) on 16 vCPUs (AMD EPYC).", "Our DFT code, r²SCAN single point with band energies (12 atoms, 320 k-points, bands at 95 k-points): 10 s on 16 vCPUs (AMD EPYC).", "Together these used 61 vCPU-minutes."]}}